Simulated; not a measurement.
{"formula": "Ba3TeSe2", "space_group": "P-3m1", "property": "lattice thermal conductivity", "of": {"temperature_K": 300}, "method": {"name": "the phonons' Boltzmann equation with three-phonon, four-phonon and isotope scattering, and wave-like tunnelling between branches, on forces from r²SCAN+rVV10", "program": "The DFT code, phono3py 4.13 and FourPhonon 1.3, with our own scripts for the force constants", "known_error": "In our test of r²SCAN near 300 K on 44 crystals that are bonded in three dimensions, it lay typically 13% above single crystals' measured values and 50% above polycrystals', and one in ten was off by a factor of 2."}, "notes": ["Te and Se are ordered here on sites with like surroundings, over which a real sample may mix them at random. The conductivity is the ordered model's. Scattering by disorder is left out, so the disordered alloy's may be several times lower, above all where it mixes unlike masses.", "The conductivity is a mean over directions, for the perfect lattice as it is at 0 K, whether or not that survives to this temperature.", "The force constants were fitted to the forces in 124 randomly displaced supercells, with Born charges found by perturbation theory with r²SCAN.", "The strongest bonds set the cubic forces' share, which says little of a loosely held atom.", "The carriers' medians are weighted by the heat that each mode carries, and that of the free path needn't be the product of the other two. These medians follow whichever modes still carry the heat, so more scattering can raise them.", "Branches are counted from the lowest at each wavevector.", "The phonons' mesh has 2,023 wavevectors, and a listed mode's share of the heat is that of all its equivalent wavevectors together. The modes nearest Γ also stand for the longer waves that the mesh misses, so their shares, and those of the lowest frequencies, depend on the mesh. The four-phonon rates are sampled at random, so the lifetime and share of a mode that is scattered mostly that way can be far off.", "Tunnelling between branches is in the conductivity, and is left out of the shares of the heat and of the medians.", "The grains' walls are taken to scatter every phonon. The values by axis within one grain include tunnelling.", "An element's sites are numbered in the order in which the structure lists them.", "Wavevectors q are in the reciprocal axes of the conventional cell.", "The values leave out spin–orbit coupling.", "The remaining notes are on the crystal's structure and ground state.", "The gap in r²SCAN+rVV10 is typically 20 to 30% too narrow, by our tests.", "With spin–orbit coupling a gap in r²SCAN+rVV10 is usually too narrow, so it needn't be nearer the real one than the gap without."], "structure": {"cell": {"a": 4.763, "c": 11.7}, "sites": [["Ba", "1a", 0, 0, 0], ["Ba", "2d", "1/3", "2/3", 0.3199], ["Te", "1b", 0, 0, 0.5], ["Se", "2d", "1/3", "2/3", 0.8399]], "relaxed_in": "r²SCAN+rVV10", "starting_structure": "a calculated one from the Open Quantum Materials Database"}, "values": {"conductivity_W_per_m_K": 5.4, "conductivity_by_axis_W_per_m_K": {"a": 5.2, "b": 5.2, "c": 5.8}, "isotopically_pure_conductivity_W_per_m_K": 5.5, "conductivity_in_100_nm_grains_W_per_m_K": 3.8, "conductivity_by_axis_within_one_100_nm_grain_W_per_m_K": {"a": 3.7, "b": 3.7, "c": 3.9}, "frequency_below_which_heat_is_carried_in_100_nm_grains_cm-1": {"50%": 59, "90%": 93}, "percent_of_heat_by_the_lowest_three_branches_in_100_nm_grains": 47, "lattice_thermal_diffusivity_mm2_per_s": 5.1, "isochoric_heat_capacity_MJ_per_m3_K": 1.06, "heat_carriers": {"median_free_path_nm": 30, "median_speed_km_per_s": 1.7, "median_lifetime_ps": 16, "percent_of_heat_capacity_that_carries_half_the_heat": 5.8}, "frequency_below_which_heat_is_carried_cm-1": {"50%": 52, "90%": 88}, "percent_of_heat_by_frequency_cm-1": {"0 to 20": 14, "20 to 40": 22, "40 to 60": 25, "60 to 80": 21, "80 to 100": 13, "100 to 120": 2, "over 120": 3}, "percent_of_heat_by_branch": {"1": 23, "2": 18, "3": 15, "4": 8, "5": 9, "6": 6, "7 to 18": 22}, "modes_that_carry_the_most_heat": [{"branch": 1, "at": "q = (1/17, 0, 1/7)", "equivalent_wavevectors": 6, "frequency_cm-1": 10, "speed_km_per_s": 1.7, "lifetime_ps": 350, "percent_of_heat": 1.6}, {"branch": 2, "at": "q = (1/17, 0, 1/7)", "equivalent_wavevectors": 6, "frequency_cm-1": 11, "speed_km_per_s": 1.7, "lifetime_ps": 350, "percent_of_heat": 1.6}, {"branch": 1, "at": "q = (1/17, 1/17, 0)", "equivalent_wavevectors": 6, "frequency_cm-1": 14, "speed_km_per_s": 1.7, "lifetime_ps": 330, "percent_of_heat": 1.4}, {"branch": 3, "at": "q = (0, 0, 1/7)", "equivalent_wavevectors": 2, "frequency_cm-1": 14, "speed_km_per_s": 3.3, "lifetime_ps": 190, "percent_of_heat": 1.3}, {"branch": 3, "at": "q = (1/17, 0, 0)", "equivalent_wavevectors": 6, "frequency_cm-1": 17, "speed_km_per_s": 3.9, "lifetime_ps": 39, "percent_of_heat": 1.2}, {"branch": 1, "at": "q = (2/17, 1/17, 1/7)", "equivalent_wavevectors": 12, "frequency_cm-1": 22, "speed_km_per_s": 1.6, "lifetime_ps": 140, "percent_of_heat": 0.8}, {"branch": 3, "at": "q = (0, 1/17, 1/7)", "equivalent_wavevectors": 6, "frequency_cm-1": 22, "speed_km_per_s": 3.5, "lifetime_ps": 42, "percent_of_heat": 0.8}, {"branch": 1, "at": "q = (1/17, 1/17, 2/7)", "equivalent_wavevectors": 12, "frequency_cm-1": 19, "speed_km_per_s": 1.7, "lifetime_ps": 100, "percent_of_heat": 0.8}], "heat_capacity_weighted_anharmonic_linewidth_percent_of_frequency": 0.97, "cubic_forces_at_classical_thermal_displacements_percent_of_harmonic": 21, "four_phonon_percent_of_heat_carrying_phonons_scattering": 15, "tunnelling_percent_of_conductivity": 2}, "ground_state": {"method": "r²SCAN+rVV10", "program": "dft", "energy_above_hull_meV_per_atom": 11, "magnetic_order": "none"}, "notes_on_the_results": {"notes": ["The conductivity would be 26% higher without four-phonon scattering, and 5% lower in the relaxation-time approximation.", "Our own correction for the longest sound waves, which phono3py's mesh samples poorly, gives 4% of the conductivity.", "By the fitted force constants, the lowest optical mode at Γ is 60 cm⁻¹, moving the atoms mostly perpendicular to c, with 71% of its kinetic energy on Ba (54% on Ba1 and 17% on Ba2) and 21% on Te; and the lowest mode of the waves that double the cell, at A, is 33 cm⁻¹, moving the atoms mostly perpendicular to c, with 58% of its kinetic energy on Ba (58% on Ba2) and 33% on Te. Under 40 cm⁻¹ the fit can be off by tens of cm⁻¹, and can hide a weak instability. A mode can be low because its atoms are heavy, so these shares needn't show which atom is held most loosely.", "A separate calculation of its harmonic spectrum, by frozen waves, found no imaginary mode at its own wavevectors."]}, "run_times": {"this_property": ["Drawing of randomly displaced supercells: 1 s on 4 vCPUs (Intel Xeon).", "r²SCAN+rVV10 single point, 90 runs: from 7 s (18 atoms, 16 k-points) to 22 s (30 atoms, 2×2×2 k-mesh) on 16 vCPUs (AMD EPYC), summing to 17 min.", "r²SCAN+rVV10 single point, 38 runs: from 13 s (18 atoms, 2×2×2 k-mesh) to 24 s (24 atoms, 2×2×2 k-mesh) on 4 vCPUs (AMD EPYC), summing to 13 min.", "r²SCAN DFPT permittivity and Born charges with their ground state (6 atoms, 72 k-points, further k-points of its own for the field's response): 31 s on 4 vCPUs (AMD EPYC).", "phono3py and FourPhonon, phonon Boltzmann transport with three-phonon scattering and randomly sampled four-phonon processes, after a fit of force constants to given forces (6 atoms, 2,023 three-phonon q-points): 2.8 min on 16 vCPUs (AMD EPYC).", "Together these used 6.1 vCPU-hours."]}}